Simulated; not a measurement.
{"formula": "Bi2Cu2ScO4Se2", "space_group": "I4/mmm", "property": "orbital make-up of the electronic states", "method": {"name": "r²SCAN+rVV10, with Löwdin's projections of the states", "program": "our DFT code", "known_error": "In our tests on 61 crystals, our DFT code and VASP agreed within 0.05 eV on a centre and 1 point on a share nine times in ten, but another choice of orbitals often changes a share by 10 to 60% of itself, and typically moves a centre by 0.1 eV, or by 0.3 for an early metal's d and 0.7 for a metal's p."}, "notes": ["Our DFT code projects the states on free atoms' orbitals, made orthogonal by Löwdin's method, and our own script averages over energy, so counts and shares are approximate.", "A shell's centre is the mean energy of the middle 80% of its filled states, over all its element's atoms, and its marks are the means around their 10% and 90% points. Its count includes its share of the bonds, so a formally empty shell has one too.", "What a shell has below the lowest energy that is counted, as in the 2s bands of N, O and F, is left out, so its count can be short.", "Energies are from the Fermi level, and states are counted down to −12 eV, or −17 for Bi 6s. A shell may have gaps between its marks, so its centre is a mean and needn't be a level. Weight in a distant band can pull a mark far out, and the centre too.", "Densities of states are of both spins, and are converged to about 5%, except beside narrow peaks and in dips. Those at the Fermi level are averaged over about 0.1 eV, so beside a steep edge they take in its tail.", "The rest of the states lies in shells that aren't named, such as most elements' outer s, or in no orbital, as between the atoms. Most metals' empty p shells aren't projected on, so their neighbours' counts and shares take in part of that weight.", "The d shell of Sc is wide enough to take in part of the neighbours' states, so its weight in the filled states and at the Fermi level can be too high.", "These states are calculated without spin–orbit coupling, which would split Bi 6p and Se 4p.", "The remaining notes are on the crystal's structure and ground state.", "r²SCAN binds monovalent Cu in oxides too weakly against divalent Cu and the metal, by about 0.1 eV for each Cu atom in our test against measurement. So it makes Cu₂O unstable against CuO and Cu, though the real one is stable."], "values": {"filled_shells": {"Bi 6s": {"electrons_per_atom": 1.7, "centre_eV": -9.46, "lower_mark_eV": -11.3, "upper_mark_eV": -2.6}, "Bi 6p": {"electrons_per_atom": 1.5, "centre_eV": -4.72, "lower_mark_eV": -6.3, "upper_mark_eV": -2.2}, "Cu 3d": {"electrons_per_atom": 9.7, "centre_eV": -2.56, "lower_mark_eV": -4.1, "upper_mark_eV": -1.0}, "Sc 3d": {"electrons_per_atom": 1.1, "centre_eV": -4.11, "lower_mark_eV": -6.1, "upper_mark_eV": -2.3}, "O 2p": {"electrons_per_atom": 5.0, "centre_eV": -3.85, "lower_mark_eV": -6.5, "upper_mark_eV": -2.1}, "Se 4p": {"electrons_per_atom": 4.8, "centre_eV": -3.41, "lower_mark_eV": -5.8, "upper_mark_eV": -0.6}}, "states_at_the_fermi_level_per_eV_per_atom": 0.19, "mean_states_per_eV_per_atom_in_ranges_from_the_fermi_level": {"−1.5 to 0 eV": 0.39, "−0.3 to 0 eV": 0.21, "0 to 0.3 eV": 0.26, "0 to 1.5 eV": 0.061}, "shares_at_the_fermi_level_percent": {"Se 4p": 55, "Cu 3d": 34, "O 2p": 4, "Bi 6s": 2, "Bi 6p": 2, "the rest": 3}, "states_at_the_fermi_level_per_eV_per_atom_of_its_element": {"Bi 6s": 0.024, "Bi 6p": 0.021, "Cu 3d": 0.35, "Sc 3d": 0.008, "O 2p": 0.02, "Se 4p": 0.56}}, "structure": {"cell": {"a": 3.767, "c": 24.535}, "sites": [["Bi", "4e", 0, 0, 0.4014], ["Cu", "4d", 0, 0.5, 0.25], ["Sc", "2a", 0, 0, 0], ["O", "8g", 0, 0.5, 0.0517], ["Se", "4e", 0, 0, 0.1873]], "relaxed_in": "r²SCAN+rVV10", "starting_structure": "a calculated one from the Alexandria database"}, "ground_state": {"method": "r²SCAN+rVV10", "program": "our DFT code", "energy_above_hull_meV_per_atom": 8, "magnetic_order": "none"}, "notes_on_the_results": {"notes": ["Within 1.5 eV of the Fermi level the density of states, per eV and atom and averaged over about 0.1 eV, is highest (0.64) at −0.70 eV. It stays above half of that from −1.28 to −0.48 eV. Unaveraged, it is under 0.002, as in a gap or a very light band, from about +0.38 to +1.33 eV.", "The remaining notes are on the crystal's structure and ground state.", "The ground state's Fermi level lies about 0.3 eV below a gap of about 0.9 eV, with 1 hole between them for every 11 atoms."]}, "run_times": {"this_property": ["Our DFT code, r²SCAN+rVV10 single point with density of states (11 atoms, 10×10×10 k-mesh, 18×18×18 k-mesh for the density of states): 42 s on 16 vCPUs (AMD EPYC)."]}}